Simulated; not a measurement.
{"formula": "FeTaO4", "space_group": "P2/c", "property": "magnetic ordering temperature, exchange couplings and magnons", "method": {"name": "r²SCAN+U (U = 2.5 eV on Fe) fit to collinear orders' energies, with a classical Monte Carlo", "program": "The DFT code and UppASD 6.0.2", "known_error": "On oxides and fluorides with a U it was mostly too low, and came within a quarter of the measured ordering temperature for 7 of 9 in our first test but only 1 of 11 in a second, where it gave 0.1 to 2 times the measured one, and it was far too high for a ferromagnetic iodide."}, "notes": ["The couplings are from the energies of collinear orders, with the relaxed crystal held. 21 runs were made, in cells of up to 24 atoms. The k-meshes have 36 to 72 points.", "The magnons are from linear spin-wave theory without anisotropy.", "The Curie–Weiss temperature is much rougher than an ordering temperature, and can have the wrong sign where couplings compete.", "A coupling's neighbours are the number of such pairs that an atom of its first site has, on average.", "With the same couplings, quantum spins S would have mean-field and Curie–Weiss temperatures (S + 1)/S times as large as these classical ones.", "With a U the couplings and magnons may still be too strong. Classical spins order too low, which can hide that in the temperature.", "The values leave out spin–orbit coupling.", "The remaining notes are on the crystal's structure and ground state.", "In our tests on oxides, the gap in r²SCAN with a U missed measured ones by 0.5 eV on average, and was about as often too wide as too narrow.", "r²SCAN+U can choose the wrong magnetic order, or give one to a crystal that really has none."], "values": {"neel_temperature_K": 49, "mean_field_temperature_K": 66, "curie_weiss_temperature_K": -59, "model_keeps_the_order": true, "magnon_bandwidth_meV": 8.1, "fastest_magnon_speed_km_per_s": 5.0, "slowest_magnon_speed_km_per_s": 0.96, "mean_spins_with_what_they_induce_μB": {"Fe": 5.0}, "chief_couplings": [{"pair": "Fe–Fe", "distance_Å": 3.12, "neighbours": 2, "spins": "parallel", "J_meV": 1.17}, {"pair": "Fe–Fe", "distance_Å": 4.53, "neighbours": 2, "spins": "parallel", "J_meV": -0.13}, {"pair": "Fe–Fe", "distance_Å": 4.65, "neighbours": 2, "spins": "opposed", "J_meV": -0.65}, {"pair": "Fe–Fe", "distance_Å": 5.01, "neighbours": 2, "spins": "parallel", "J_meV": -0.45}, {"pair": "Fe–Fe", "distance_Å": 5.6, "neighbours": 2, "spins": "opposed", "J_meV": -1.67}, {"pair": "Fe–Fe", "distance_Å": 5.63, "neighbours": 2, "spins": "parallel", "J_meV": -0.17}, {"pair": "Fe–Fe", "distance_Å": 6.49, "neighbours": 2, "spins": "opposed", "J_meV": -3.97}, {"pair": "Fe–Fe", "distance_Å": 6.83, "neighbours": 2, "spins": "opposed", "J_meV": -0.71}, {"pair": "Fe–Fe", "distance_Å": 7.3, "neighbours": 4, "spins": "opposed", "J_meV": -0.53}]}, "measured": ["Measured on FeTaO4 (P42/mnm): Curie-Weiss temperature -456 K.", "Measured on FeTaO4 (P42/mnm): Néel temperature 180 K."], "structure": {"cell": {"a": 4.654, "b": 5.629, "c": 5.013, "beta": 90.14}, "sites": [["Fe", "2e", 0, 0.165, 0.25], ["Ta", "2f", 0.5, 0.6782, 0.25], ["O", "4g", 0.2316, 0.1159, 0.9153], ["O", "4g", 0.2755, 0.3873, 0.4228]], "relaxed_in": "r²SCAN+U (U = 2.5 eV on Fe)", "starting_structure": "a calculated one from the Alexandria database"}, "ground_state": {"method": "r²SCAN+U", "program": "dft", "energy_above_hull_meV_per_atom": 0, "magnetic_order": "antiferromagnetic"}, "notes_on_the_results": {"notes": ["They are fitted to E = −Σ J e·e over pairs of unit vectors, so a positive J favours parallel spins. There are 9 couplings, out to 7.3 Å, which take in those of longer bonds. The fit has no separate term for 3 bonds within that reach. The fit misses the energies by 0.07 meV per spin, where those energies span 16 meV per spin.", "All of one atom's couplings add up to: Fe +16.9 meV. In such a sum each counts as positive where it favours this order. In the model, parallel spins lie 16 meV per spin above this order, with the structure held.", "In the model this order is stable against every small turn, so no spiral, canting or other order lies lower."]}, "run_times": {"this_property": ["r²SCAN+U single point, 14 runs (spin-polarised): from 13 s (12 atoms, 72 k-points) to 41 s (24 atoms, 40 k-points) on 4 vCPUs (AMD EPYC), summing to 5.4 min.", "r²SCAN+U single point, 7 runs (24 atoms, spin-polarised): from 9 s (45 k-points) to 14 s (40 k-points) on 16 vCPUs (AMD EPYC), summing to 73 s.", "UppASD, classical Heisenberg Monte Carlo temperature scan with the model's ground state and spin waves (4 spins and 40 couplings per cell, supercells of some thousands of spins): 21 s on 16 vCPUs (AMD EPYC).", "Together these used 47 vCPU-minutes."]}}